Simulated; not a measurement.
{"formula": "Y3Zn3Al8", "space_group": "Immm", "property": "optical response and colour of a metal", "method": {"name": "r²SCAN", "program": "dft", "known_error": "In our tests on 21 metals, its reflectance near 633 nm missed the measured one by 4 percentage points in the median, but by 19 to 28 in copper, TiN and AuAl₂, and in an earlier test by 38 in VN."}, "notes": ["The spectrum is that of independent particles, without local fields or spin–orbit coupling. The free electrons' damping isn't calculated, but taken as 0.1 eV. The transitions between bands are smeared by 0.1 eV, and their lifetimes, which would smooth peaks and dips, are left out.", "A reflectance is a flat surface's at normal incidence, and the colour is that of its mirror reflection in daylight. They and ε are means over polarisations. The film is free-standing and has that mean ε, and the sunlight is AM1.5G. The sphere is far smaller than the wavelength, and a value for a range is a mean over photon energy. The dip is the lowest clear local minimum from 390 to 750 nm, and its place is only rough.", "The lowest plasmon is taken as the first energy at which ε₁ rises through zero with an ε₂ under 2, or under 5 if that zero is sharp. The strongest peak of energy loss can lie far higher. Over 8 eV ε₁ often grazes zero, so the plasmon can be many eV wide, and another zero could have counted. Its energy hasn't been tested against measurement."], "structure": {"cell": {"a": 4.282, "b": 9.944, "c": 12.321}, "sites": [["Y", "2a", 0, 0, 0], ["Y", "4i", 0, 0, 0.3139], ["Zn", "2d", 0.5, 0, 0.5], ["Zn", "4h", 0, 0.209, 0.5], ["Al", "8l", 0, 0.2804, 0.1305], ["Al", "8l", 0, 0.3697, 0.3385]], "relaxed_in": "r²SCAN", "starting_structure": "a calculated one from the Alexandria database"}, "values": {"unscreened_plasma_energy_of_free_electrons_eV": 3.71, "least_unscreened_plasma_energy_over_polarisations_eV": 3.05, "polarisation_of_plasmon_and_onset": "along c", "lowest_plasmon_eV": 14.47, "interband_onset_eV": null, "reflectance_percent": {"450 nm": 62, "550 nm": 62, "633 nm": 60, "650 nm": 60}, "permittivity_at_633_nm": {"ε1": 0.6, "ε2": 31}, "dip_in_reflectance": {"wavelength_nm": 670, "reflectance_percent": 60}, "interband_ε2": {"0.5 eV": 68, "0.75 eV": 57, "1 eV": 42, "1.25 eV": 41, "1.5 eV": 34, "2 eV": 31, "3 eV": 23, "5 eV": 6.2}, "colour_CIELAB": {"L*": 82, "a*": 0, "b*": 0, "C*": 0}, "sunlight_absorbed_by_an_opaque_piece_percent": 37, "daylight_through_a_10_nm_film_percent": 14, "width_of_hyperbolic_range_eV": 0.0, "absorption_of_a_small_sphere_in_water_um2_per_um3": {"400 to 700 nm": 9.8, "700 to 1350 nm": 3.9}, "mean_interband_ε2_from_800_to_2500_nm": 47}, "ground_state": {"method": "r²SCAN", "program": "dft", "energy_above_hull_meV_per_atom": 55, "magnetic_order": "none"}, "notes_on_the_results": {"notes": ["The free electrons' plasma energy is 3.71 eV (3.8 along a, 3.0 along b and 4.2 along c). The plasmon is given for light polarised along c, where the crystal conducts best. That polarisation's ε₁ first rises through zero at 0.98 eV, but with an ε₂ of 33 that is too damped to count as a plasmon. The lowest zero that is sharp, or has little loss, is the plasmon at 14.47 eV.", "For light polarised along c, the ε₂ of the transitions between bands is already over 1 at 0.3 eV, the lowest energy that is looked at, so no onset is given. A clear window, in which it stays under 1 just above the plasmon, is looked for only where the plasmon lies under 5 eV.", "At 633 nm, by axis, ε is 2.6 + 34i along a, −1.5 + 30i along b and 0.70 + 30i along c.", "The absorption of a small sphere of it in water has no strong, clear peak between 0.5 and 5 eV, but rises to 67 μm² per μm³ by 5 eV. The sphere's plasmon needs ε₁ near −3.5 and a small ε₂.", "From 0.33 eV to 2.07 eV, ε₁ is negative for one polarisation and positive for another. But to count as hyperbolic it has to be larger in size than ε₂ in both, and no such range is 0.05 eV wide. Within that stretch it comes nearest at 0.53 eV, where ε is −23 + 72i along a, 27 + 83i along b and −38 + 74i along c."]}, "run_times": {"this_property": ["r²SCAN single point with independent-particle optics (14 atoms, 288 k-points, 144-point k-mesh for the optics, 140 bands, k·p interpolation between the k-points): 34 s on 16 vCPUs (AMD EPYC)."]}}